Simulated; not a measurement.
{"formula": "RbKS", "space_group": "Pnma", "property": "point defect", "of": {"defect": "Ba on K's site"}, "method": {"name": "HSE06 supercell at one k-point, with the atoms held where r²SCAN+rVV10 left them after a search in PBEsol, and corrected for its size", "program": "VASP 6.6.1, with our DFT code for the band gap and the permittivities, and pydefect 0.10.1 for the correction"}, "notes": ["Charges from +1 to −1 were calculated, in a supercell of 48 atoms whose images lie 12.4 Å apart. There, at one mean-value k-point, away from Γ, VASP relaxed ten defect structures with PBEsol, and then, with r²SCAN+rVV10, the best at each charge that the defect held. A relaxation stops, often at its first step in the second functional, once it is predicted to gain under 4 meV more in the first or 8 meV in the second, and that gain is counted. One that runs out of steps may have up to 50 meV left. The size correction (after Kumagai and Oba) uses a static permittivity of 7.3 to 8.0 by axis.", "Only the nearest neighbours are listed, so longer bonds may be left out.", "The remaining notes are on the crystal's structure and ground state.", "The gap in r²SCAN+rVV10 is typically 20 to 30% too narrow, by our tests."], "caution": "Some of these results are doubtful; see the notes after them.", "values": {"host_band_gap_eV": 3.41, "stable_charges": [1, 0], "transition_levels": [{"charges": "+1/0", "above_valence_band_eV": 3.33, "below_conduction_band_eV": 0.07, "kind": "shallow donor"}]}, "structure": {"cell": {"a": 8.135, "b": 4.977, "c": 9.38}, "sites": [["Rb", "4c", 0.0209, 0.25, 0.1821], ["K", "4c", 0.1502, 0.25, 0.576], ["S", "4c", 0.2635, 0.25, 0.8923]], "relaxed_in": "r²SCAN+rVV10", "starting_structure": "a calculated one from the Materials Project"}, "ground_state": {"method": "r²SCAN+rVV10", "program": "our DFT code", "energy_above_hull_meV_per_atom": 0, "magnetic_order": "none"}, "notes_on_the_results": {"notes": ["VASP then ran HSE06 on two of the defect's structures and on the perfect cell, with the atoms held. Those are the states that were stable in r²SCAN or might become so, and the hybrid hasn't tested any other charge. The valence-band top is the perfect cell's highest level, moved by r²SCAN's step from its k-point to the true top, and the gap of 3.4 eV is HSE06's by our DFT code.", "As the Fermi level rises through the gap, the defect's charge goes from +1 to 0. (+1/0) is shallow: no deeper state of its electron was found, and a hydrogen-like model with a calculated band mass of 0.32 free-electron masses binds it by roughly 0.075 eV. No negative state was found to be stable in the gap.", "Counting from the valence-band top, the study from r²SCAN+rVV10's energies, in the same gap, has (+1/0) shallow, about 0.075 eV from the conduction-band bottom by a hydrogen-like model.", "At a charge of +1, it has 4 S at 3.04 Å, 4 Rb at 3.79 to 3.91 Å and 2 K at 3.89 Å, where K had 4 S at 3.11 to 3.16 Å, 4 Rb at 3.64 to 3.79 Å and 2 K at 3.77 Å.", "In HSE06 some of the charge is in a band at a charge of 0, so that state is left out.", "At a charge of −1 the extra electrons spread widely from each of the search's usual starting structures that settled in PBEsol, whose conduction band lies too low. So four distorted starting structures were relaxed again at a k-point where that band lies 0.79 eV higher. None gave a settled structure with those electrons localised in the gap. A DX centre isn't ruled out.", "These further numbers aren't settled. A state at a charge of 0 isn't counted, since some of the charge is in a band. If it is counted, then by HSE06's own states, at +1 and 0, (+1/0) lies 0.14 eV inside the conduction band. The energy of so spread an electron depends on the cell. At its one k-point, the perfect crystal's lowest empty level lies 0.51 eV above the conduction-band bottom, and the electron gains up to 0.09 eV by exchange with itself.", "A shallow level's depth isn't the hybrid's own, since the model takes its mass and permittivity from the study in r²SCAN. HSE06 often makes so wide a gap too narrow, by a few tenths of an eV or, in the widest, by over 2 eV, so levels may lie further from one edge or both than is given, and one just inside the true gap may be missed.", "The remaining notes are on the crystal's structure and ground state.", "Learned potentials relaxed some other structures of this formula and put them higher, and DFT didn't calculate them, so one may still be lower."], "on_the_method": {"known_error": "Twenty donors' levels were 0.13 eV from measured ones on average, but the eight deeper than 0.1 eV were 0.3 off and the worst 1.2."}}, "run_times": {"this_property": ["Our DFT code, r²SCAN single point, 2 runs (12 atoms): 12 s (24 k-points) and 26 s (108 k-points) on 4 vCPUs (AMD EPYC).", "Our DFT code, r²SCAN single point with band energies (12 atoms, 24 k-points, bands at 54 k-points): 8 s on 16 vCPUs (AMD EPYC).", "Our DFT code, r²SCAN single point with band energies (12 atoms, 24 k-points, bands at 4 k-points): 13 s on 4 vCPUs (AMD EPYC).", "Our DFT code, HSE06 single point (12 atoms, 45 k-points): 69 s on 16 vCPUs (AMD EPYC).", "Our DFT code, r²SCAN single point with band energies (12 atoms, 54 k-points, bands at 4 k-points): 10 s on 4 vCPUs (AMD EPYC).", "Our DFT code, r²SCAN DFPT Γ-point phonons, permittivity and Born charges with their ground state (12 atoms, 54 k-points, further k-points of its own for the field's response): 37 s on 16 vCPUs (AMD EPYC).", "pydefect, finite-size charge corrections, 10 runs: 2 to 3 s each on 4 vCPUs (AMD EPYC), summing to 26 s.", "Its runs, timed or not, include those on the perfect crystal, and the semilocal search for the defect's structures."]}}